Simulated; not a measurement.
{"material": "amorphous SiO₂/largely crystalline HfO₂ with an oxide layer of 75% Be and 25% Ti", "family": "dipole layers between amorphous silica and largely crystalline hafnia", "design": {"dopant": "Ti", "codopant": "Be", "share": 75}, "added_cations_1e14_per_cm2": {"Be": 5.44, "Ti": 1.81}, "method": "Learned potentials made this structure. NEP89 quenched the two films, and PET-MAD relaxed them, and then, with every mass set to 25 u, melted the middle of the stack at 5000 K, held it at 3200 K for 4.5 ps, cooled it to 1400 K in 9 ps and then to 100 K, and relaxed it. r²SCAN at 500 eV (PAW, Γ point, dipole correction) then relaxed it for up to 12 steps, towards 0.12 eV/Å. Atoms tagged 0 stayed where the potentials put them, and those tagged 2 moved as one body. The undoped stacks' and crystalline oxides' values were calculated beforehand in the DFT code, with the same PAW files. A threshold shift is the vacuum step of a blank, which is the same stack with a layer of HfO₂, less this stack's.", "check_against_measurements": "This method missed its check: for six elements, differences between mean shifts were 0.32 V off, where 0.25 was allowed and predicting no change gives 0.44. That supports a large change's direction, and not its size. The other quantities are unchecked. No measured shift was compared for Be. Measured with Ti alone, in other stacks: about +0.25 V for 1 nm of its oxide (Maeng et al., Applied Physics Letters 96, 082905, 2010).", "limits": "There is no silicon channel, gate metal or fixed charge, and the layer was put at the interface by hand. The potentials have no explicit long-range electrostatics. PET-MAD's energies favour large dipoles more than r²SCAN's do, so it probably exaggerates differences between layers. The slab's free faces can set its gap. The melt's height is fixed by an assumed volume for each oxide, which the added thickness mostly repeats.", "note": "This is one small glass. Its step scatters from glass to glass by 0.6 to 1.2 V, depending on the layer, so only the mean of many is a prediction. A state's shares are as the DFT code divides it among the atoms, and another division would give other shares.", "zero_of_the_shifts": "The blank only adds HfO₂ to HfO₂, which should shift nothing, yet its vacuum step lies 0.26 ± 0.05 V from that of the stack with no layer, for an unknown cause. So the zero of these shifts is unsure by about that much, and those from the blank were mostly more negative than the measured ones.", "threshold_shift_of_all_cells_V": {"mean": 0.125, "standard_error": 0.074, "cells": 128, "mean_from_the_stack_with_no_layer": 0.389}, "r2SCAN": {"vacuum_step_hafnia_less_silica_eV": -2.598, "slab_gap_eV": 3.252, "highest_filled_state_shares": {"Si": 0.02, "O": 0.92, "Hf": 0.04, "Be": 0.02, "Ti": 0.0}, "lowest_empty_state_shares": {"Si": 0.01, "O": 0.2, "Hf": 0.02, "Be": 0.01, "Ti": 0.77}, "threshold_shift_V": 0.82, "largest_force_left_eV_per_angstrom": 0.117, "dopants": {"Be": {"effective_coordination_number": 3.03, "oxygen_bond_angstrom": 1.571, "share_of_its_oxygens_on_Si": 0.27, "share_of_its_oxygens_on_Hf": 0.67}, "Ti": {"effective_coordination_number": 4.27, "oxygen_bond_angstrom": 1.872, "share_of_its_oxygens_on_Si": 0.38, "share_of_its_oxygens_on_Hf": 0.38}}, "Si_O_Si_bridges": 41, "oxygens_on_one_Si": 15, "O_O_bonds": 0}, "structure_from_the_learned_potentials": {"cell_angstrom": [10.5, 10.5, 28.0], "elements": "Si O O Si O O O O O O O O O O Si O O O O Si O Si O Si O O O Si O O Si O Si Si O O O O O Si O O Si Si Si Si Si O O O O O O Si Si O O O Si Si Si Si O O O O O O Si Si O O O O O Hf O O Hf Hf O O O Hf Hf O Hf O Hf O O Hf O O O O O O O O O O Hf Hf O Hf O Hf Hf Hf O O Hf O O O O O O O O Hf O O O O O O Hf O O Hf O Hf Hf O Hf O Hf Hf Hf O O O O Be O Ti Be Be O Be Be Ti O O O O O O O Be", "tags": "011000001100101101111111010100100110011011101011111001101100001100000110122221121212221222111222221221211121111121112211121121211222111122212122111111111111111111", "positions_angstrom": [[5.218, 5.362, 8.114], [2.961, 6.525, 10.98], [8.904, 5.517, 10.347], [4.324, 3.213, 6.225], [1.137, 1.319, 6.04], [6.629, 0.207, 6.243], [0.399, 10.289, 8.195], [4.559, 6.758, 7.555], [2.823, 4.352, 9.72], [2.872, 0.625, 12.342], [2.836, 3.386, 5.583], [2.194, 7.564, 6.771], [1.185, 8.558, 9.952], [7.838, 1.337, 8.36], [1.638, 3.317, 9.467], [0.791, 6.2, 9.492], [4.456, 1.588, 6.354], [9.19, 9.088, 10.059], [7.055, 4.428, 11.862], [8.569, 4.228, 11.311], [5.167, 5.505, 9.712], [4.066, 10.112, 9.479], [2.744, 0.506, 9.743], [6.299, 3.275, 17.691], [0.028, 6.51, 5.622], [8.555, 0.889, 14.448], [10.154, 7.907, 7.776], [1.454, 7.115, 10.651], [5.563, 3.87, 5.349], [4.366, 4.037, 7.647], [1.871, 0.857, 11.077], [4.326, 9.26, 6.402], [7.028, 4.199, 6.05], [10.021, 5.258, 9.204], [7.152, 5.18, 14.916], [3.38, 8.829, 8.767], [7.637, 2.713, 6.259], [4.78, 9.909, 10.911], [1.729, 10.081, 16.995], [1.472, 2.885, 6.319], [4.457, 4.215, 11.788], [8.473, 3.017, 10.231], [8.518, 5.731, 15.501], [0.607, 7.782, 6.452], [3.835, 5.186, 10.619], [0.201, 0.11, 6.573], [9.377, 10.055, 11.389], [7.384, 9.313, 15.05], [0.386, 2.686, 14.777], [0.134, 3.817, 9.492], [5.833, 2.791, 13.462], [1.792, 2.91, 7.911], [9.182, 0.542, 6.262], [5.862, 3.332, 11.901], [7.597, 1.712, 10.002], [9.522, 5.233, 7.672], [8.164, 0.601, 11.067], [1.645, 2.418, 10.812], [10.381, 8.952, 9.008], [7.81, 1.194, 6.758], [5.103, 0.162, 6.795], [3.623, 8.076, 7.341], [0.372, 0.245, 11.329], [6.125, 2.206, 10.699], [5.194, 0.178, 8.403], [0.514, 9.245, 5.738], [6.644, 5.122, 7.346], [0.252, 3.848, 5.846], [9.777, 5.136, 6.085], [4.137, 10.032, 12.431], [1.789, 7.139, 14.329], [8.309, 4.967, 5.363], [0.065, 1.969, 18.883], [5.359, 8.478, 20.827], [5.36, 5.759, 20.642], [1.862, 7.014, 22.224], [1.861, 5.76, 20.642], [7.167, 7.071, 18.744], [8.8, 5.933, 18.455], [5.357, 1.758, 22.216], [7.06, 9.854, 18.952], [3.607, 0.465, 22.58], [3.657, 10.193, 18.807], [7.108, 9.596, 21.113], [0.109, 4.351, 21.13], [1.856, 3.233, 20.834], [0.299, 3.358, 17.292], [7.105, 2.905, 22.65], [8.856, 1.758, 22.218], [8.858, 3.236, 20.837], [3.622, 8.853, 15.311], [3.496, 8.69, 17.15], [4.836, 2.526, 18.205], [7.108, 8.16, 22.646], [1.852, 0.51, 20.629], [8.862, 5.764, 20.648], [8.855, 0.511, 20.629], [1.86, 8.48, 20.826], [8.88, 9.729, 17.23], [0.106, 2.905, 22.651], [5.357, 0.507, 20.628], [9.181, 4.728, 16.692], [3.608, 4.348, 21.122], [1.717, 0.753, 18.593], [0.111, 4.618, 18.931], [5.334, 6.15, 18.504], [3.61, 8.162, 22.645], [1.824, 6.065, 18.471], [5.526, 0.628, 18.542], [6.524, 0.704, 14.83], [5.456, 4.672, 17.056], [3.458, 4.608, 18.94], [5.359, 7.012, 22.225], [1.864, 7.52, 17.006], [3.559, 7.151, 18.774], [2.214, 2.497, 17.681], [7.105, 0.464, 22.585], [3.612, 5.717, 22.597], [5.339, 7.692, 17.123], [7.19, 1.939, 18.386], [6.379, 2.636, 16.092], [3.609, 9.596, 21.109], [7.047, 4.402, 18.828], [9.577, 3.93, 12.509], [7.11, 5.717, 22.603], [4.165, 5.841, 14.797], [8.86, 8.483, 20.835], [0.143, 9.898, 18.981], [8.921, 0.801, 18.472], [5.359, 3.232, 20.831], [0.117, 5.717, 22.606], [1.855, 1.758, 22.217], [1.637, 4.956, 16.712], [5.357, 4.165, 14.964], [7.113, 8.669, 16.982], [8.366, 7.023, 16.536], [0.11, 9.598, 21.111], [0.104, 0.463, 22.586], [8.862, 7.015, 22.231], [0.188, 8.75, 17.072], [7.108, 4.35, 21.128], [3.333, 3.455, 15.12], [3.606, 2.906, 22.646], [0.113, 8.161, 22.644], [10.394, 7.152, 18.441], [1.974, 3.094, 14.494], [0.558, 7.138, 12.006], [0.077, 7.567, 13.698], [3.477, 3.309, 18.099], [8.846, 9.72, 14.337], [9.504, 1.864, 16.72], [0.139, 3.819, 13.521], [3.087, 8.148, 14.108], [2.462, 5.421, 14.98], [5.753, 10.406, 16.683], [1.581, 4.421, 13.68], [3.469, 8.628, 12.758], [10.182, 8.877, 15.078], [9.624, 6.159, 14.386], [5.277, 0.091, 13.464], [9.258, 9.245, 12.806], [9.622, 1.748, 15.173]]}, "structure_after_r2SCAN": {"cell_angstrom": [10.5, 10.5, 28.0], "elements": "Si O O Si O O O O O O O O O O Si O O O O Si O Si O Si O O O Si O O Si O Si Si O O O O O Si O O Si Si Si Si Si O O O O O O Si Si O O O Si Si Si Si O O O O O O Si Si O O O O O Hf O O Hf Hf O O O Hf Hf O Hf O Hf O O Hf O O O O O O O O O O Hf Hf O Hf O Hf Hf Hf O O Hf O O O O O O O O Hf O O O O O O Hf O O Hf O Hf Hf O Hf O Hf Hf Hf O O O O Be O Ti Be Be O Be Be Ti O O O O O O O Be", "tags": "011000001100101101111111010100100110011011101011111001101100001100000110122221121212221222111222221221211121111121112211121121211222111122212122111111111111111111", "positions_angstrom": [[5.218, 5.362, 8.114], [2.903, 6.53, 10.979], [8.889, 5.583, 10.297], [4.324, 3.213, 6.225], [1.137, 1.319, 6.04], [6.629, 0.207, 6.243], [0.399, 10.289, 8.195], [4.559, 6.758, 7.555], [2.82, 4.34, 9.728], [2.707, 0.532, 12.276], [2.836, 3.386, 5.583], [2.194, 7.564, 6.771], [1.17, 8.584, 9.96], [7.838, 1.337, 8.36], [1.62, 3.329, 9.457], [0.814, 6.211, 9.416], [4.456, 1.588, 6.354], [9.115, 9.113, 9.96], [6.942, 4.508, 11.726], [8.462, 4.297, 11.211], [5.137, 5.504, 9.716], [4.034, 10.141, 9.438], [2.695, 0.526, 9.67], [6.01, 3.534, 17.414], [0.028, 6.51, 5.622], [8.427, 1.026, 14.16], [10.154, 7.907, 7.776], [1.418, 7.117, 10.604], [5.563, 3.87, 5.349], [4.366, 4.037, 7.647], [1.783, 0.842, 10.985], [4.326, 9.26, 6.402], [7.028, 4.199, 6.05], [10.026, 5.279, 9.184], [6.859, 5.41, 14.568], [3.38, 8.829, 8.767], [7.637, 2.713, 6.259], [4.745, 9.974, 10.864], [1.396, 10.339, 16.708], [1.472, 2.885, 6.319], [4.399, 4.282, 11.832], [8.375, 3.094, 10.13], [8.208, 5.939, 15.2], [0.607, 7.782, 6.452], [3.796, 5.219, 10.611], [0.201, 0.11, 6.573], [9.261, 10.116, 11.244], [7.175, 9.507, 14.775], [0.244, 2.827, 14.662], [0.118, 3.84, 9.523], [5.79, 2.806, 13.33], [1.792, 2.91, 7.911], [9.182, 0.542, 6.262], [5.797, 3.374, 11.783], [7.517, 1.771, 9.926], [9.522, 5.233, 7.672], [8.055, 0.664, 10.999], [1.614, 2.417, 10.793], [10.381, 8.952, 9.008], [7.81, 1.194, 6.758], [5.103, 0.162, 6.795], [3.623, 8.076, 7.341], [0.256, 0.282, 11.205], [6.031, 2.267, 10.581], [5.194, 0.178, 8.403], [0.514, 9.245, 5.738], [6.644, 5.122, 7.346], [0.252, 3.848, 5.846], [9.777, 5.136, 6.085], [4.027, 10.02, 12.338], [1.549, 7.311, 14.148], [8.309, 4.967, 5.363], [-0.256, 2.21, 18.572], [5.028, 8.733, 20.507], [5.029, 6.014, 20.323], [1.531, 7.268, 21.904], [1.53, 6.015, 20.323], [6.848, 7.315, 18.458], [8.472, 6.171, 18.142], [5.026, 2.013, 21.896], [6.731, 10.114, 18.659], [3.276, 0.72, 22.261], [3.345, 10.452, 18.5], [6.777, 9.851, 20.793], [-0.222, 4.606, 20.81], [1.525, 3.488, 20.514], [-0.026, 3.576, 16.988], [6.775, 3.16, 22.33], [8.525, 2.013, 21.899], [8.528, 3.491, 20.518], [3.27, 9.138, 15.065], [3.163, 8.938, 16.894], [4.53, 2.791, 17.877], [6.777, 8.415, 22.327], [1.521, 0.764, 20.31], [8.532, 6.019, 20.329], [8.525, 0.766, 20.31], [1.53, 8.735, 20.506], [8.564, 9.951, 16.965], [-0.224, 3.16, 22.332], [5.026, 0.762, 20.309], [8.867, 4.944, 16.386], [3.278, 4.603, 20.803], [1.41, 1.016, 18.282], [-0.21, 4.858, 18.623], [5.019, 6.416, 18.193], [3.28, 8.416, 22.325], [1.499, 6.294, 18.166], [5.217, 0.887, 18.218], [6.362, 0.975, 14.562], [5.184, 4.932, 16.749], [3.137, 4.844, 18.61], [5.029, 7.267, 21.906], [1.545, 7.769, 16.755], [3.239, 7.389, 18.498], [1.898, 2.751, 17.381], [6.775, 0.718, 22.266], [3.281, 5.972, 22.278], [5.011, 7.965, 16.842], [6.866, 2.199, 18.159], [6.176, 2.908, 15.847], [3.279, 9.851, 20.789], [6.74, 4.656, 18.543], [9.384, 3.939, 12.453], [6.779, 5.972, 22.283], [3.902, 6.057, 14.549], [8.529, 8.738, 20.515], [-0.172, 10.158, 18.692], [8.589, 1.042, 18.169], [5.028, 3.487, 20.511], [-0.214, 5.972, 22.286], [1.525, 2.013, 21.897], [1.333, 5.185, 16.409], [5.109, 4.364, 14.678], [6.804, 8.913, 16.651], [7.999, 7.21, 16.24], [-0.22, 9.853, 20.791], [-0.227, 0.718, 22.266], [8.531, 7.27, 21.911], [-0.117, 8.99, 16.837], [6.778, 4.605, 20.808], [3.178, 3.597, 14.95], [3.276, 3.161, 22.327], [-0.217, 8.416, 22.325], [10.061, 7.382, 18.16], [1.828, 3.238, 14.346], [0.412, 7.129, 11.879], [-0.194, 7.748, 13.462], [3.175, 3.571, 17.717], [8.638, 9.867, 14.128], [9.123, 2.112, 16.435], [0.01, 3.872, 13.367], [2.889, 8.238, 13.93], [2.201, 5.626, 14.706], [5.526, 10.684, 16.372], [1.424, 4.505, 13.443], [3.458, 8.562, 12.6], [9.934, 9.039, 14.875], [9.346, 6.354, 14.119], [5.103, 0.183, 13.353], [9.109, 9.274, 12.634], [9.416, 1.91, 14.926]]}, "run_times": ["melt and quench of 2 cells with the learned potential PET-MAD, 64 runs (162 atoms): 3,351 to 7,059 s each on 4 vCPUs (AMD EPYC).", "r²SCAN relaxation, 128 runs (162 atoms): 124 to 1,234 s each on 16 vCPUs (AMD EPYC, Intel Xeon).", "HSE06 single point, 4 runs (162 atoms): 381 to 1,154 s each on 16 vCPUs (AMD EPYC, Intel Xeon)."]}